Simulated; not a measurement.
{"formula": "Ag2InGaO4", "space_group": "P-3m1", "property": "relaxed structure and formation energy", "method": {"name": "r²SCAN", "program": "dft", "known_error": "On oxides and halides in our tests, it missed measured formation enthalpies by 0.07 eV per atom and volumes by 1% on average. Its competing phases and elements may have used any of our builds. Put on one zero, their energies agreed within 0.13 meV per atom in nine of ten, but about one magnetic run in fifty ended in another state."}, "notes": ["A learned potential took the relaxation's first steps, and DFT finished it. No distortion of lower symmetry was looked for, except any that an order of spins or orbitals brings, so the crystal may be unstable against one.", "The hull is built from a list of measured and predicted phases of these elements, in the same method. Most of those were relaxed by a learned potential and then loosely by DFT, which in a few left the potential's cell as it was.", "In our tests the cohesive energies of 22 transition metals missed by 0.4 eV per atom on average, and a compound carries its elements' errors in proportion.", "A label such as O1 counts that element's sites, in the structure's order.", "The formation energy is relative to fcc Ag, tetragonal In, α-Ga and O₂ molecules.", "Our list of phases has no other structure of this formula, so none was compared.", "r²SCAN puts Cu's and Ag's filled d levels too high, so such a compound's gap is typically 0.8 to 1.5 eV too narrow, and can close."], "structure": {"cell": {"a": 3.129, "c": 12.581}, "sites": [["Ag", "2d", "1/3", "2/3", 0.2575], ["In", "1a", 0, 0, 0], ["Ga", "1b", 0, 0, 0.5], ["O", "2d", "1/3", "2/3", 0.0915], ["O", "2d", "1/3", "2/3", 0.4242]], "relaxed_in": "r²SCAN", "before_relaxation": {"source": "a calculated one from the Open Quantum Materials Database", "space_group": "P-3m1", "cell": {"a": 3.134, "c": 12.671}, "sites": [["Ag", "2d", "1/3", "2/3", 0.2577], ["In", "1a", 0, 0, 0], ["Ga", "1b", 0, 0, 0.5], ["O", "2d", "1/3", "2/3", 0.0923], ["O", "2d", "1/3", "2/3", 0.4236]]}}, "values": {"formation_energy_eV_per_atom": -1.284, "energy_above_hull_meV_per_atom": 49, "cohesive_energy_eV_per_atom": 4.08, "band_gap_eV": 0.85, "gap_is_direct": false, "least_direct_gap_eV": 1.71, "density_g_per_cm3": 7.23, "volume_Å3_per_atom": 13.33, "magnetic_order": "none", "dimensions_of_bonding": 3, "is_polar": false, "nearest_neighbours_Å": {"Ga–O": 2.04, "Ag–O": 2.09, "In–O": 2.14}, "neighbours": {"Ag": "2 O at 2.09 and 2.10 Å (180° apart) and 6 Ag at 3.13 Å", "In": "6 O at 2.14 Å [InO₆ octahedron, angles 86 to 94°]", "Ga": "6 O at 2.04 Å [GaO₆ octahedron, angles 80 to 100°]", "O1": "1 Ag at 2.09 Å and 3 In at 2.14 Å", "O2": "3 Ga at 2.04 Å and 1 Ag at 2.10 Å"}, "shortest_distances_of_other_pairs_Å": {"In–In": 3.13, "Ga–Ga": 3.13, "Ag–Ga": 3.54, "Ag–In": 3.71}, "lowest_mixture_of_other_formulas": [{"formula": "AgGaO2", "space_group": "P6_3/mmc", "share_of_atoms": 0.5, "formation_energy_eV_per_atom": -1.423, "structure_is_from": "the Materials Project"}, {"formula": "AgInO2", "space_group": "P6_3/mmc", "share_of_atoms": 0.5, "formation_energy_eV_per_atom": -1.243, "structure_is_from": "the Materials Project"}], "energy_above_that_mixture_meV_per_atom": 49}, "notes_on_the_results": {"notes": ["Through its 6 O, In shares edges with 6 In. Through its 6 O, Ga shares edges with 6 Ga. That count leaves out Ag.", "No lower state came from starting with parallel or opposed spins.", "The band gap is indirect, from M to Γ. The least direct gap lies at Γ."]}, "run_times": {"relaxation_and_ground_state": ["The learned potential PET-MAD, first guess at the structure, which DFT may not use (8 atoms): 13 s on 4 vCPUs (AMD EPYC).", "r²SCAN single point, 5 runs: from 4 s (8 atoms, 144 k-points, light settings) to 17 s (16 atoms, 72 k-points, spin-polarised, light settings) on 4 vCPUs (Intel Xeon), summing to 49 s.", "r²SCAN relaxation (8 atoms, 225 k-points, 5 steps): 15 s on 4 vCPUs (Intel Xeon).", "r²SCAN single point with band energies, 2 runs (8 atoms, 300 k-points): 7 s (bands at 34 k-points) and 21 s (bands at 178 k-points) on 4 vCPUs (Intel Xeon).", "Together these used 7.0 vCPU-minutes."]}}